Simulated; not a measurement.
{"formula": "Zr2Cr4Co3C3", "space_group": "C2/c", "property": "electric field gradients and quadrupole couplings", "method": {"name": "r²SCAN", "program": "dft", "known_error": "In our tests on 74 crystals, none a known magnet or with a U, 83 quadrupole couplings lay typically 10% from the measured ones, but small ones can be far off, and in four salts with nearly degenerate d orbitals Fe's Mössbauer splittings were mostly 1.6 to 3 times too large."}, "notes": ["The gradients are for atoms at rest. Vzz is the tensor's principal value of largest size. A coupling is the size of eQVzz/h, for the isotope's tabulated quadrupole moment Q (Stone, IAEA, INDC(NDS)-0833, 2021). A site's number counts its element's sites in the structure's order.", "The gradients are those of the magnetic state, whose order, uneven filling of the orbitals or slight distortion can give a site a gradient or an asymmetry that the structure's symmetry forbids. Where it makes a site's atoms differ, the largest is given. An NQR line leaves out the hyperfine field of that order, which would split it.", "The remaining notes are on the crystal's structure and ground state.", "r²SCAN puts the magnetic metals Cr, Fe and Co too low in energy beside many of their compounds, so one that has been made can seem unstable, most of all where that element is among its competing phases.", "r²SCAN can give a metal moments that are too large, or that the real one lacks, and can choose the wrong order."], "caution": "Some of these results are doubtful; see the notes after them.", "values": {"sites": {"Zr": {"Vzz_1e21_V_per_m2": 5.04, "asymmetry": 0.31, "isotope": "91Zr", "quadrupole_coupling_size_MHz": 21.4, "highest_NQR_line_MHz": 6.31}, "Cr1": {"Vzz_1e21_V_per_m2": 1.14, "asymmetry": 0.85, "isotope": "53Cr", "quadrupole_coupling_size_MHz": 4.12, "highest_NQR_line_MHz": 2.29}, "Cr2": {"Vzz_1e21_V_per_m2": -1.08, "asymmetry": 0.96, "isotope": "53Cr", "quadrupole_coupling_size_MHz": 3.9, "highest_NQR_line_MHz": 2.23}, "Co1": {"Vzz_1e21_V_per_m2": 6.52, "asymmetry": 0.34, "Vzz_axis": "along b", "isotope": "59Co", "quadrupole_coupling_size_MHz": 66.2, "highest_NQR_line_MHz": 14.0}, "Co2": {"Vzz_1e21_V_per_m2": 6.31, "asymmetry": 0.14, "Vzz_axis": "at 87° to its shortest bond (to Cr)", "isotope": "59Co", "quadrupole_coupling_size_MHz": 64.1, "highest_NQR_line_MHz": 13.7}, "C1": {"Vzz_1e21_V_per_m2": -0.59, "asymmetry": 0.91}, "C2": {"Vzz_1e21_V_per_m2": -0.61, "asymmetry": 0.83}}}, "structure": {"cell": {"a": 8.814, "b": 5.101, "c": 12.84, "beta": 104}, "sites": [["Zr", "8f", 0.0389, 0.0819, 0.8809], ["Cr", "8f", 0.1114, 0.4089, 0.0816], ["Cr", "8f", 0.2254, 0.4202, 0.4184], ["Co", "4e", 0, 0.4182, 0.25], ["Co", "8f", 0.2501, 0.1665, 0.2503], ["C", "4c", 0.25, 0.25, 0], ["C", "8f", 0.0871, 0.2614, 0.4999]], "relaxed_in": "r²SCAN", "starting_structure": "a calculated one from the Open Quantum Materials Database"}, "ground_state": {"method": "r²SCAN", "program": "dft", "energy_above_hull_meV_per_atom": 127, "magnetic_order": "ferromagnetic", "kind_of_order_is_decided_in_this_method": false}, "notes_on_the_results": {"notes": ["By Löwdin's projections, Co1's d orbitals hold 7.68 electrons, and dxy + dx²−y² − (dxz + dyz)/2 − dz² is +0.10, with z along the axis of Vzz; Co2's d orbitals hold 7.68 electrons, and dxy + dx²−y² − (dxz + dyz)/2 − dz² is +0.09, with z along the axis of Vzz. These counts move charge from anions to cations, so they compare only between sites with like neighbours, and to about 0.03 electron. A positive imbalance makes Vzz more positive, but uneven p orbitals, which aren't counted, often outweigh it.", "At Zr, Cr1, Cr2, C1 and C2, a coarser mesh of k-points may change the gradient by up to a quarter, or by 0.04 × 10²¹ V/m² where it is small.", "Where the asymmetry is near 1, Vzz's sign and axis say little.", "The remaining notes are on the crystal's structure and ground state.", "The magnetic order is undecided, since the lowest states are too close to rank with confidence."]}, "run_times": {"this_property": ["r²SCAN single point with electric field gradients, 2 runs (24 atoms, spin-polarised): 2.5 min (300 k-points) and 8.9 min (672 k-points) on 16 vCPUs (Intel Xeon).", "r²SCAN single point (24 atoms, 300 k-points, spin-polarised): 1.7 min on 16 vCPUs (AMD EPYC).", "Together these used 3.5 vCPU-hours."]}}